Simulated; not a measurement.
{"material": "HfO2 with Si on 3.12% of the cation sites and Ti on 3.12% of the cation sites, stress-free", "series": ["Fluorite oxides with 1 Si on cation sites and 1 Ti on cation sites, in a cell of 32 formula units, stress-free: the host changes", "HfO2 with 1 Si on cation sites and 1 X on cation sites, in a cell of 32 formula units, stress-free: the element X changes", "HfO2 with n Si on cation sites and n Ti on cation sites, in a cell of 32 formula units, stress-free: the number n changes"], "method": "Plane-wave PAW DFT in our DFT code, with static nuclei, in a neutral periodic cell of 32 formula units, Hf30SiTiO64. Structures were searched with the learned potential PET-MAD, which also proposed the steps, and relaxed on r²SCAN+rVV10's forces at the k-point (¼, ¼, ¼). Values in r²SCAN, PBEsol and LDA are each relaxed again in that functional, on its own lattice, and HSE06's are single points on the r²SCAN+rVV10 structures. Energies, gaps and charges are taken on four k-points that include Γ, after a search for lower electronic states, which also tries spin in the main method, and in the others if the gap is narrow. A gap is between the last filled and the first empty level there, a defect's included. The smooth cutoff is centred at 570 eV, or 510 eV in HSE06. The cell's edges are free and its angles held, but for the monoclinic phase's own. The polar phase's long axis is a, its polar and spacer layers alternate along b, and its polar axis is c. Space groups are those of the pure oxides. Each phase was tested for a plateau by relaxing its atoms further, towards 0.001 eV/Å, and then its cell if they moved, and any fall of over 0.5 meV per formula unit was kept. The cations are in one fixed quasi-random arrangement. Coordinations are Hoppe's effective ones, with their weighted bond lengths. The search for the tetragonal phase leans against forms in which Hf and Zr lose their eighth bond, and of two searches for a sevenfold phase, one that keeps it whole is preferred to one that half collapses. Two cells' levels are lined up by the mean electrostatic potential at their O atoms. There is no vibrational, surface or interface energy.", "known_errors": ["The checks against measurements give mean differences, for r²SCAN+rVV10 unless another method is named. Our marks were set beforehand. A value's is in brackets, and changes between compositions or stresses have to be within 50% of their size, with 80% going the right way.", "The polar phase's lattice constants, against measured ones of HfO2 with Ce, Y or Zr and of ZrO2: 0.6% off on 16 values (mark 1%). This met our marks.", "The HSE06 gap, against a film of Hf0.5Zr0.5O2: 6% too high on 1 value (mark 10%). This met our marks.", "The tetragonal phase's energy over the monoclinic's at 0 K, against the heats of that change in hot HfO2 and ZrO2: 28% too high on 2 values (mark 30%); the change is 98% off. This missed our marks.", "Whether the dopants with which one lab found a high remanent polarisation (Y, La, Sr, Ba, Nd, Sm and Er) favour polar over monoclinic HfO2, at 6.25%, more than those with a low one (Al, Ga, In, Mg, Co and Ni): 42 of 42 pairs go the right way. This met our marks. The order within either group wasn't tested.", "Which way HfO2's phases move with more Y, Sr, Ba, Mg or Ce, against experiment: 5 of 6 go the right way. This met our marks. The wrong one is Mg's.", "Other dopants weren't checked, nor the effects of vacancies or strain.", "VASP's r²SCAN+rVV10 differs by 6% on 23 energies (of 36 meV per formula unit on average).", "In undoped crystals, on 33 energies (of 47 meV per formula unit on average), the differences from the RPA are 6% for r²SCAN+rVV10, 33% for r²SCAN, 13% for PBEsol, 35% for LDA and 50% for HSE06.", "A doped cell's stress-free phases are searched twice, the second time harder. So a lower form may remain.", "Another quasi-random arrangement of the dopants changed 84 energies between phases by 24% on average, and 28 meV per formula unit at most."], "doubts": ["Some of these results are doubtful; see the notes after them."], "energy_over_the_polar_phase_meV_per_formula_unit": {"monoclinic (P2₁/c)": {"r²SCAN+rVV10": -44.6, "r²SCAN": -60.4, "PBEsol": -61.2, "LDA": -52.1, "HSE06": -69.0, "methods_agree_on_the_sign": "yes"}, "antipolar orthorhombic (Pbca)": {"r²SCAN+rVV10": -6.0, "r²SCAN": 1.1, "PBEsol": -3.3, "LDA": -7.4, "HSE06": 5.2, "methods_agree_on_the_sign": "no"}, "tetragonal (P4₂/nmc)": {"r²SCAN+rVV10": 15.0, "r²SCAN": 15.3, "PBEsol": 17.4, "LDA": 15.3, "HSE06": 10.6, "methods_agree_on_the_sign": "yes"}, "non-polar orthorhombic (Pbcn)": {"r²SCAN+rVV10": 33.0, "r²SCAN": -3.9, "PBEsol": 32.3, "LDA": 83.1, "HSE06": -26.2, "methods_agree_on_the_sign": "no"}}, "lowest_of_these": {"r²SCAN+rVV10": "monoclinic", "r²SCAN": "monoclinic", "PBEsol": "monoclinic", "LDA": "monoclinic", "HSE06": "monoclinic"}, "r²SCAN+rVV10_over_the_polar_phase_in_two_other_quasi_random_arrangements_searched_once_meV_per_formula_unit": [{"monoclinic": -45.9, "antipolar": -7.9, "tetragonal": 27.4, "Pbcn": 34.7}, {"monoclinic": -44.5, "antipolar": -7.3, "tetragonal": 12.2, "Pbcn": 33.5}], "changes": {"from": "HfO2, stress-free", "the monoclinic (P2₁/c) phase's energy over the polar phase's, in meV per formula unit": {"r²SCAN+rVV10": -0.4, "r²SCAN": 1.3, "PBEsol": -0.4, "LDA": -2.5, "HSE06": 0.3, "methods_agree_on_the_sign": "too close to tell"}, "the antipolar orthorhombic (Pbca) phase's energy over the polar phase's, in meV per formula unit": {"r²SCAN+rVV10": 13.8, "r²SCAN": 17.1, "PBEsol": 13.4, "LDA": 11.2, "HSE06": 18.6, "methods_agree_on_the_sign": "yes"}, "the tetragonal (P4₂/nmc) phase's energy over the polar phase's, in meV per formula unit": {"r²SCAN+rVV10": -66.3, "r²SCAN": -67.4, "PBEsol": -57.9, "LDA": -53.0, "HSE06": -66.6, "methods_agree_on_the_sign": "yes"}, "the non-polar orthorhombic (Pbcn) phase's energy over the polar phase's, in meV per formula unit": {"r²SCAN+rVV10": -32.9, "r²SCAN": -24.3, "PBEsol": -30.3, "LDA": -39.9, "HSE06": -22.1, "methods_agree_on_the_sign": "yes"}, "the polar phase's gap, in eV": {"r²SCAN+rVV10": -1.62, "r²SCAN": -1.58, "PBEsol": -1.43, "LDA": -1.44, "HSE06": -1.49, "methods_agree_on_the_sign": "yes"}, "the polar phase's last filled and first empty levels, in eV": {"HSE06": [0.02, -1.48]}}, "phases": {"polar orthorhombic (Pca2₁)": {"search": "PET-MAD relaxed 51 starts, of which 51 kept this phase, and r²SCAN+rVV10 refined 2.", "r²SCAN+rVV10": {"a_b_c_A": [5.248, 4.996, 5.024], "volume_per_cation_site_A3": 32.94, "by_element": {"Si": {"coordination": 4.9, "bond_A": 1.787, "bader_charge_e": 3.29}, "Hf": {"coordination": 6.6, "bond_A": 2.122, "bader_charge_e": 2.73}, "Ti": {"coordination": 5.8, "bond_A": 1.997, "bader_charge_e": 2.36}, "O": {"coordination": 3.2, "bond_A": 2.098, "bader_charge_e": -1.37}}, "mean_anion_shifts_from_fluorite_A": {"tetragonal_along_a": 0.378, "polar_along_c": 0.252, "antipolar_along_c": 0.272}, "rms_shift_from_the_pure_phase_A": 0.13}, "r²SCAN": {"a_b_c_A": [5.274, 5.009, 5.04]}, "PBEsol": {"a_b_c_A": [5.243, 4.995, 5.022]}, "LDA": {"a_b_c_A": [5.189, 4.954, 4.977]}, "gap_eV": {"r²SCAN+rVV10": 3.36, "r²SCAN": 3.4, "PBEsol": 2.95, "LDA": 2.93, "HSE06": 4.65}}, "monoclinic (P2₁/c)": {"search": "PET-MAD relaxed 59 starts, of which 59 kept this phase, and r²SCAN+rVV10 refined 3.", "r²SCAN+rVV10": {"a_b_c_A": [5.287, 5.077, 5.136], "angles_deg": [90.0, 90.0, 99.2], "volume_per_cation_site_A3": 34.02, "by_element": {"Si": {"coordination": 4.9, "bond_A": 1.789, "bader_charge_e": 3.28}, "Hf": {"coordination": 6.6, "bond_A": 2.119, "bader_charge_e": 2.72}, "Ti": {"coordination": 5.4, "bond_A": 1.987, "bader_charge_e": 2.35}, "O": {"coordination": 3.3, "bond_A": 2.098, "bader_charge_e": -1.36}}}, "r²SCAN": {"a_b_c_A": [5.315, 5.097, 5.138], "angles_deg": [90.0, 90.0, 99.3]}, "PBEsol": {"a_b_c_A": [5.28, 5.077, 5.138], "angles_deg": [90.0, 90.0, 99.4]}, "LDA": {"a_b_c_A": [5.22, 5.028, 5.102], "angles_deg": [90.0, 90.0, 99.4]}, "gap_eV": {"r²SCAN+rVV10": 3.4, "r²SCAN": 3.41, "PBEsol": 3.02, "LDA": 3.04, "HSE06": 4.68}, "last_filled_and_first_empty_levels'_shifts_from_the_polar_phase_eV": {"HSE06": [0.08, 0.12]}}, "antipolar orthorhombic (Pbca)": {"search": "PET-MAD relaxed 51 starts, of which 51 kept this phase, and r²SCAN+rVV10 refined 4.", "r²SCAN+rVV10": {"a_b_c_A": [5.193, 4.972, 5.038], "volume_per_cation_site_A3": 32.52, "by_element": {"Si": {"coordination": 4.7, "bond_A": 1.769, "bader_charge_e": 3.27}, "Hf": {"coordination": 6.8, "bond_A": 2.13, "bader_charge_e": 2.73}, "Ti": {"coordination": 6.3, "bond_A": 2.034, "bader_charge_e": 2.35}, "O": {"coordination": 3.3, "bond_A": 2.104, "bader_charge_e": -1.37}}}, "r²SCAN": {"a_b_c_A": [5.203, 4.987, 5.054]}, "PBEsol": {"a_b_c_A": [5.192, 4.972, 5.037]}, "LDA": {"a_b_c_A": [5.151, 4.93, 4.991]}, "gap_eV": {"r²SCAN+rVV10": 3.35, "r²SCAN": 3.33, "PBEsol": 2.99, "LDA": 3.02, "HSE06": 4.63}, "last_filled_and_first_empty_levels'_shifts_from_the_polar_phase_eV": {"HSE06": [0.07, 0.05]}}, "tetragonal (P4₂/nmc)": {"search": "PET-MAD relaxed 83 starts, of which 83 kept this phase, and r²SCAN+rVV10 refined 7.", "r²SCAN+rVV10": {"a_b_c_A": [5.184, 5.041, 5.04], "volume_per_cation_site_A3": 32.93, "by_element": {"Si": {"coordination": 4.0, "bond_A": 1.666, "bader_charge_e": 3.31}, "Hf": {"coordination": 6.5, "bond_A": 2.126, "bader_charge_e": 2.74}, "Ti": {"coordination": 4.8, "bond_A": 1.919, "bader_charge_e": 2.35}, "O": {"coordination": 3.1, "bond_A": 2.089, "bader_charge_e": -1.37}}, "rms_shift_from_the_pure_phase_A": 0.27, "share_of_Hf_and_Zr_with_eight_bonds_of_those_that_vacancies_allow": 0.57}, "r²SCAN": {"a_b_c_A": [5.206, 5.052, 5.051]}, "PBEsol": {"a_b_c_A": [5.177, 5.04, 5.041]}, "LDA": {"a_b_c_A": [5.117, 4.999, 5.001]}, "gap_eV": {"r²SCAN+rVV10": 3.76, "r²SCAN": 3.77, "PBEsol": 3.33, "LDA": 3.3, "HSE06": 5.08}, "last_filled_and_first_empty_levels'_shifts_from_the_polar_phase_eV": {"HSE06": [-0.1, 0.34]}}, "non-polar orthorhombic (Pbcn)": {"search": "PET-MAD relaxed 51 starts, of which 51 kept this phase, and r²SCAN+rVV10 refined 2.", "r²SCAN+rVV10": {"a_b_c_A": [5.671, 4.873, 5.163], "volume_per_cation_site_A3": 35.67, "by_element": {"Si": {"coordination": 5.8, "bond_A": 1.833, "bader_charge_e": 3.31}, "Hf": {"coordination": 5.8, "bond_A": 2.079, "bader_charge_e": 2.74}, "Ti": {"coordination": 5.7, "bond_A": 1.966, "bader_charge_e": 2.38}, "O": {"coordination": 2.9, "bond_A": 2.06, "bader_charge_e": -1.37}}}, "r²SCAN": {"a_b_c_A": [5.7, 4.876, 5.181]}, "PBEsol": {"a_b_c_A": [5.671, 4.878, 5.159]}, "LDA": {"a_b_c_A": [5.583, 4.864, 5.101]}, "gap_eV": {"r²SCAN+rVV10": 3.84, "r²SCAN": 3.8, "PBEsol": 3.45, "LDA": 3.53, "HSE06": 5.17}, "last_filled_and_first_empty_levels'_shifts_from_the_polar_phase_eV": {"HSE06": [-0.23, 0.3]}}}, "r²SCAN+rVV10_structure_of_the_polar_phase": {"cell_A": [[10.497, 0.0, 0.0], [0.0, 9.992, 0.0], [0.0, 0.0, 10.048]], "fractional_positions": {"Si": "0.0289 0.9889 0.0076", "Hf": "0.0168 0.0094 0.4978; 0.9891 0.2336 0.2378; 0.9784 0.2375 0.7538; 0.0187 0.5094 0.0020; 0.0121 0.5046 0.5004; 0.9888 0.7433 0.2507; 0.9838 0.7461 0.7507; 0.2377 0.0108 0.2481; 0.2255 0.0055 0.7594; 0.2695 0.2533 0.0104; 0.2651 0.2403 0.5024; 0.2304 0.5099 0.7466; 0.2681 0.7385 0.0025; 0.2627 0.7390 0.4960; 0.5116 0.0089 0.0018; 0.5132 0.0099 0.4994; 0.4904 0.2473 0.2547; 0.4795 0.2446 0.7493; 0.5193 0.5143 0.9962; 0.5160 0.5087 0.4986; 0.4845 0.7396 0.2494; 0.4795 0.7422 0.7458; 0.7348 0.0046 0.2474; 0.7268 0.0100 0.7465; 0.7640 0.2437 0.9969; 0.7694 0.2412 0.4943; 0.7388 0.5074 0.2475; 0.7354 0.5117 0.7480; 0.7681 0.7503 0.0005; 0.7660 0.7426 0.4990", "Ti": "0.2270 0.5029 0.2586", "O": "0.1453 0.1475 0.1276; 0.1176 0.1457 0.3769; 0.1338 0.1462 0.6339; 0.0758 0.1094 0.8864; 0.0749 0.4081 0.1788; 0.1850 0.4114 0.4244; 0.0660 0.4083 0.6766; 0.1793 0.4042 0.9214; 0.1440 0.6386 0.1330; 0.1135 0.6402 0.3764; 0.1309 0.6462 0.6257; 0.1152 0.6473 0.8789; 0.0656 0.9132 0.1627; 0.1790 0.9050 0.4179; 0.0660 0.9083 0.6725; 0.1749 0.9097 0.9428; 0.3919 0.1169 0.1293; 0.3659 0.1052 0.3763; 0.3813 0.1048 0.6275; 0.3474 0.1163 0.8793; 0.3196 0.3579 0.1883; 0.4350 0.3368 0.4349; 0.3157 0.3442 0.6769; 0.4335 0.3458 0.9321; 0.3933 0.6137 0.1184; 0.3600 0.6012 0.3665; 0.3813 0.6064 0.6192; 0.3647 0.6057 0.8709; 0.3209 0.8459 0.1761; 0.4312 0.8377 0.4302; 0.3096 0.8403 0.6794; 0.4262 0.8470 0.9216; 0.6423 0.1420 0.1246; 0.6176 0.1434 0.3731; 0.6312 0.1488 0.6224; 0.5977 0.1422 0.8756; 0.5724 0.4097 0.1748; 0.6818 0.4081 0.4243; 0.5659 0.4137 0.6805; 0.6851 0.4127 0.9246; 0.6421 0.6447 0.1226; 0.6160 0.6432 0.3724; 0.6331 0.6454 0.6219; 0.6151 0.6511 0.8722; 0.5676 0.9078 0.1774; 0.6822 0.9110 0.4284; 0.5617 0.9100 0.6759; 0.6805 0.9135 0.9295; 0.9088 0.0942 0.0937; 0.8695 0.1045 0.3606; 0.8828 0.1050 0.6149; 0.8349 0.1337 0.8516; 0.8237 0.3358 0.1766; 0.9348 0.3387 0.4209; 0.8189 0.3475 0.6678; 0.9323 0.3485 0.9266; 0.8914 0.6072 0.1264; 0.8654 0.6065 0.3749; 0.8845 0.6096 0.6252; 0.8661 0.6180 0.8766; 0.8186 0.8373 0.1828; 0.9328 0.8420 0.4273; 0.8154 0.8415 0.6808; 0.9376 0.8675 0.9342"}}, "notes_on_the_results": {"doubts": ["The cell that is listed as tetragonal is so only on average. It has distorted with the cell's own period, and only 57% of the Hf and Zr that could have eight bonds keep them. An undistorted tetragonal phase would lie higher."]}, "run_times": ["one phase's search with PET-MAD, and its r²SCAN+rVV10 relaxations in our DFT code, 20 runs (96 atoms): 128 to 1,120 s each on 8 vCPUs (AMD EPYC, AMD EPYC 9755, Intel Xeon).", "tighter r²SCAN+rVV10 relaxations of the phases in our DFT code, 15 runs (96 atoms): 67 to 294 s each on 8 vCPUs (AMD EPYC 9755).", "r²SCAN+rVV10 single points in our DFT code, with a search for lower electronic states and Bader charges (96 atoms): 2,287 s on 8 vCPUs (AMD EPYC 9755).", "the phases, bands and saddle relaxed again in r²SCAN, in our DFT code, with steps from PET-MAD (96 atoms): 3,071 s on 8 vCPUs (AMD EPYC 9755).", "tighter r²SCAN relaxations of the phases in our DFT code (96 atoms): 611 s on 8 vCPUs (AMD EPYC 9755).", "r²SCAN single points in our DFT code, with a search for lower electronic states (96 atoms): 1,861 s on 8 vCPUs (AMD EPYC 9755).", "the phases, bands and saddle relaxed again in PBEsol, in our DFT code, with steps from PET-MAD (96 atoms): 2,318 s on 8 vCPUs (AMD EPYC 9755).", "tighter PBEsol relaxations of the phases in our DFT code (96 atoms): 283 s on 8 vCPUs (AMD EPYC 9755).", "PBEsol single points in our DFT code, with a search for lower electronic states (96 atoms): 300 s on 8 vCPUs (AMD EPYC 9755).", "the phases, bands and saddle relaxed again in LDA, in our DFT code, with steps from PET-MAD (96 atoms): 2,991 s on 8 vCPUs (AMD EPYC 9755).", "tighter LDA relaxations of the phases in our DFT code (96 atoms): 334 s on 8 vCPUs (AMD EPYC 9755).", "LDA single points in our DFT code, with a search for lower electronic states (96 atoms): 414 s on 8 vCPUs (AMD EPYC 9755).", "HSE06 single points in our DFT code, with a search for lower electronic states, 2 runs (96 atoms): 81 to 110 s each on one H100.", "r²SCAN+rVV10 single points in our DFT code, with a search for lower electronic states, 2 runs (96 atoms): 346 to 694 s each on 8 vCPUs (AMD EPYC 9755, Intel Xeon Platinum 8488C)."]}